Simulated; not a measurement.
{"formula": "Sc6TeSe2S3", "space_group": "C2/m", "property": "Bader charges", "method": {"name": "r²SCAN, with Bader's analysis of the density", "program": "our DFT code", "known_error": "In our tests on over 100 crystals, our DFT code's and VASP's mean charges of an element differed by 0.01 e in the median, and by about 0.3 e at most, in perchlorates, where our DFT code's match a calculation with all the electrons."}, "notes": ["Sites are numbered by element in the order of the structure's list, and are given only where an element's atoms differ by 0.05 e or more.", "A Bader charge is not an oxidation state: in a salt it's usually smaller, and in an alloy it also counts how the atoms share the space.", "Our own script averages the atoms' charges, and gives any maximum of the density on a bond between two like atoms of a non-metal or metalloid to those atoms.", "Electrons between the atoms, as in an electride, count as an atom's unless the density has a maximum there.", "The values leave out spin–orbit coupling."], "structure": {"cell": {"a": 16.727, "b": 3.801, "c": 7.711, "beta": 104.11}, "sites": [["Sc", "4i", 0.1603, 0, 0.5981], ["Sc", "4i", 0.179, 0, 0.0668], ["Sc", "4i", 0.4934, 0, 0.2825], ["Te", "2a", 0, 0, 0], ["Se", "4i", 0.3324, 0, 0.667], ["S", "2c", 0, 0, 0.5], ["S", "4i", 0.3351, 0, 0.1704]], "relaxed_in": "r²SCAN", "starting_structure": "a calculated one from the Alexandria database"}, "values": {"mean_charges_e": {"Sc": 1.58, "Te": -1.32, "Se": -1.44, "S": -1.76}, "charges_of_unlike_sites_e": {"Sc1": 1.61, "Sc2": 1.58, "Sc3": 1.56}, "mean_basin_volumes_Å3": {"Sc": 11.3, "Te": 34.2, "Se": 29.8, "S": 25.3}}, "ground_state": {"method": "r²SCAN", "program": "our DFT code", "energy_above_hull_meV_per_atom": 60, "magnetic_order": "none"}, "run_times": {"this_property": ["Our DFT code, r²SCAN single point with Bader charges (12 atoms, 450 k-points): 21 s on 16 vCPUs (AMD EPYC)."]}}